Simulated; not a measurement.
{"series": "A radical breaks one of a surface atom's bonds (the etchant: H; the surface: Si(100)-(2×1), with one H on each dimer atom; the site: 1; the bond: to *SiH (a dimer bond); the atom's end groups: H; the atom's bonds to the solid: 3; the atom that the radical attacks: the reacting one)", "what_changes": "the strain, in %", "about": "These values are gathered from the members' own records, and the series may have further members that aren't given here. A pair of members is compared in the methods that have both. The methods disagree on it if two put it in opposite orders, each by more than any stated margin, and it's otherwise too close to tell if one is within that margin. Signs are counted likewise. A percentage is null where the mean size is within the margin. Agreement between methods doesn't show that they're right.", "quantities": [{"quantity": "the largest rise on the whole way from the reactants to the products, any desorption included, in eV", "methods_and_checks": ["Plane-wave PAW DFT on slabs in VASP 6.6.1, with no zero-point terms. A learned potential proposed the structures, r²SCAN+rVV10 converged them, and any other method is a single point on those. For five abstractions of H from silanes and germane by H or Br atoms in the gas, whose measured activation energies are 0.03 to 0.22 eV, r²SCAN+rVV10 and HSE06-D3(BJ) gave no barrier, and CCSD(T) on r²SCAN+rVV10's paths was 67% too low, so all missed our mark. The highest step of one atom's removal didn't predict the measured activation energies of eight whole etches of Si and SiO₂, and missed our mark. Three of those, all by halogens or their atoms, had a stage for which no path to a stable product was found, and the other five were off by 0.8 eV on average (about 80%). These checks, and any counts of repeated searches, are from calculations in our DFT code, another code. The quickest 26 of 28 steps that were searched afresh in both codes had the same sort of outcome, though in one a search found only a part of the path. Their r²SCAN+rVV10 barriers and other energies differed by a mean 0.018 eV (under 2%), and by at most 0.05 eV but for two reaction energies (0.13 and 0.28 eV), whose searches probably found different products. The other 2 weren't compared. RPBE has no dispersion term, so can put a state that dispersion binds, as it does a large adsorbed molecule, far too high. The methods' agreement is therefore also counted without it. A value “on a cluster” is a hybrid's on the slab, corrected to the named method on a cluster that is cut from it, and so isn't independent of that hybrid's."], "members": [{"member": "-2", "note": "No saddle was found. Its own record lists a doubt. Its path was found by leading the etchant in along one line, and a free one may react elsewhere first.", "r²SCAN+rVV10": 0.0}, {"member": "2", "note": "No saddle was found. Its own record lists a doubt. Its path was found by leading the etchant in along one line, and a free one may react elsewhere first.", "r²SCAN+rVV10": 0.0}]}, {"quantity": "the reaction energy, in eV", "methods_and_checks": ["Plane-wave PAW DFT on slabs in VASP 6.6.1, with no zero-point terms. A learned potential proposed the structures, r²SCAN+rVV10 converged them, and any other method is a single point on those. For five abstractions of H from silanes and germane by H or Br atoms in the gas, whose measured activation energies are 0.03 to 0.22 eV, r²SCAN+rVV10 and HSE06-D3(BJ) gave no barrier, and CCSD(T) on r²SCAN+rVV10's paths was 67% too low, so all missed our mark. The highest step of one atom's removal didn't predict the measured activation energies of eight whole etches of Si and SiO₂, and missed our mark. Three of those, all by halogens or their atoms, had a stage for which no path to a stable product was found, and the other five were off by 0.8 eV on average (about 80%). These checks, and any counts of repeated searches, are from calculations in our DFT code, another code. The quickest 26 of 28 steps that were searched afresh in both codes had the same sort of outcome, though in one a search found only a part of the path. Their r²SCAN+rVV10 barriers and other energies differed by a mean 0.018 eV (under 2%), and by at most 0.05 eV but for two reaction energies (0.13 and 0.28 eV), whose searches probably found different products. The other 2 weren't compared. RPBE has no dispersion term, so can put a state that dispersion binds, as it does a large adsorbed molecule, far too high. The methods' agreement is therefore also counted without it. A value “on a cluster” is a hybrid's on the slab, corrected to the named method on a cluster that is cut from it, and so isn't independent of that hybrid's."], "members": [{"member": "-2", "note": "Its own record lists a doubt.", "r²SCAN+rVV10": -1.27, "HSE06-D3(BJ)": -1.21, "rev-vdW-DF2": -1.31, "RPBE": -1.04, "ωB97M-V on a cluster": -1.26}, {"member": "2", "note": "Its own record lists a doubt.", "r²SCAN+rVV10": -1.35, "HSE06-D3(BJ)": -1.28, "rev-vdW-DF2": -1.38, "RPBE": -1.14, "ωB97M-V on a cluster": -1.33}], "agreement": {"margin": 0.03, "all methods but RPBE and ωB97M-V on a cluster": {"on_each_member's_sign": {"agree": 2, "disagree": 0}, "on_each_pair's_order": {"agree": 1, "disagree": 0}}, "all methods": {"on_each_member's_sign": {"agree": 2, "disagree": 0}, "on_each_pair's_order": {"agree": 1, "disagree": 0}}, "HSE06-D3(BJ) against r²SCAN+rVV10": {"on_each_member's_sign": {"agree": 2, "disagree": 0}, "on_each_pair's_order": {"agree": 1, "disagree": 0}, "mean_difference": 0.065, "mean_absolute_difference_as_percent_of_the_mean_size": 5.0, "mean_absolute_difference_in_changes_between_members_as_percent_of_their_mean_size": 12.5}, "rev-vdW-DF2 against r²SCAN+rVV10": {"on_each_member's_sign": {"agree": 2, "disagree": 0}, "on_each_pair's_order": {"agree": 1, "disagree": 0}, "mean_difference": -0.035, "mean_absolute_difference_as_percent_of_the_mean_size": 2.7, "mean_absolute_difference_in_changes_between_members_as_percent_of_their_mean_size": 12.5}, "RPBE against r²SCAN+rVV10": {"on_each_member's_sign": {"agree": 2, "disagree": 0}, "on_each_pair's_order": {"agree": 1, "disagree": 0}, "mean_difference": 0.22, "mean_absolute_difference_as_percent_of_the_mean_size": 16.8, "mean_absolute_difference_in_changes_between_members_as_percent_of_their_mean_size": 25.0}, "ωB97M-V on a cluster against r²SCAN+rVV10": {"on_each_member's_sign": {"agree": 2, "disagree": 0}, "on_each_pair's_order": {"agree": 1, "disagree": 0}, "mean_difference": 0.015, "mean_absolute_difference_as_percent_of_the_mean_size": 1.1, "mean_absolute_difference_in_changes_between_members_as_percent_of_their_mean_size": 12.5}}}]}